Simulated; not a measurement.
{"formula": "NiFeIrO6", "space_group": "P-31c", "property": "electric field gradients and quadrupole couplings", "method": {"name": "r²SCAN+U (U = 2.4 eV on Ni and 2.5 eV on Fe)", "program": "our DFT code", "known_error": "These runs use our DFT code's usual PAW data, as the ground state did."}, "notes": ["The gradients are for atoms at rest. Vzz is the tensor's principal value of largest size. A coupling is the size of eQVzz/h, for the isotope's tabulated quadrupole moment Q (Stone, IAEA, INDC(NDS)-0833, 2021).", "Spin–orbit coupling is left out, which can move the gradients at and beside Ir. In our tests it moved some heavy elements' by next to nothing, and Bi's in Bi₂Se₃ by over half.", "The gradients are those of the magnetic state, whose order, uneven filling of the orbitals or slight distortion can give a site a gradient or an asymmetry that the structure's symmetry forbids. Where it makes a site's atoms differ, the largest is given. An NQR line leaves out the hyperfine field of that order, which would split it.", "The gradient at Ir depends on how its open d shell is filled, which spin–orbit coupling, left out here, can change. In our tests on four salts of Fe with nearly degenerate d orbitals, the splittings were mostly 1.6 to 3 times too large.", "The remaining notes are on the crystal's structure and ground state.", "The magnetic orders were compared without spin–orbit coupling, which is strong on Ir, and can change which is lowest.", "r²SCAN+U can choose the wrong magnetic order, or give one to a crystal that really has none."], "caution": "Some of these results are doubtful; see the notes after them.", "structure": {"cell": {"a": 5.008, "c": 8.592}, "sites": [["Ni", "2b", 0, 0, 0], ["Fe", "2c", "1/3", "2/3", 0.25], ["Ir", "2d", "2/3", "1/3", 0.25], ["O", "12i", 0.0115, 0.3529, 0.6275]], "relaxed_in": "r²SCAN+U (U = 2.4 eV on Ni and 2.5 eV on Fe)", "starting_structure": "a calculated one from the Alexandria database"}, "values": {"sites": {"Ni": {"Vzz_1e21_V_per_m2": 0.55, "asymmetry": 0.0, "isotope": "61Ni", "quadrupole_coupling_size_MHz": 2.16, "highest_NQR_line_MHz": 1.08}, "Fe": {"Vzz_1e21_V_per_m2": 0.87, "asymmetry": 0.0}, "Ir": {"Vzz_1e21_V_per_m2": 11.3, "asymmetry": 0.0, "Vzz_axis": "along c", "isotope": "191Ir", "quadrupole_coupling_size_MHz": 223, "highest_NQR_line_MHz": 112}, "O": {"Vzz_1e21_V_per_m2": 5.17, "asymmetry": 0.8, "isotope": "17O", "quadrupole_coupling_size_MHz": 3.2, "highest_NQR_line_MHz": 0.875}}}, "ground_state": {"method": "r²SCAN+U", "program": "our DFT code", "energy_above_hull_meV_per_atom": 139, "magnetic_order": "ferrimagnetic"}, "notes_on_the_results": {"notes": ["By Löwdin's projections in our DFT code, Ir's d orbitals hold 6.53 electrons, and dxy + dx²−y² − (dxz + dyz)/2 − dz² is +0.06, with z along the axis of Vzz. These counts move charge from anions to cations, so they compare only between sites with like neighbours, and to about 0.03 electron. A positive imbalance makes Vzz more positive, but uneven p orbitals, which aren't counted, often outweigh it.", "The gradient at Ir is less sure than the known error says.", "The gradient at Ni is less sure than the known error says. In our repeats of gradients over 0.3 × 10²¹ V/m² that passed our other checks, our DFT code's and VASP's sizes differed by over a quarter at 17 of 48 sites of Ni, against 4% of the sites of most other elements.", "At Ni, Fe and O, a coarser mesh of k-points may change the gradient by up to a quarter, or by 0.04 × 10²¹ V/m² where it is small.", "Where the asymmetry is near 1, Vzz's sign and axis say little.", "The remaining notes are on the crystal's structure and ground state.", "The electrons with a U may settle in several states, and this is the lowest that a search found in this cell.", "The crystal comes out as a metal with its U, which suits insulators: a U favours moments, and an order of charges or orbitals that would open a gap can be missed."]}, "run_times": {"this_property": ["Our DFT code, r²SCAN+U single point with electric field gradients (18 atoms, 1,296 k-points, spin-polarised): 2.5 min on 16 vCPUs (Intel Xeon).", "Our DFT code, r²SCAN+U single point with electric field gradients on a coarser k-mesh as a check (18 atoms, 600 k-points, spin-polarised): 78 s on 4 vCPUs (Intel Xeon).", "Our DFT code, r²SCAN+U single point (18 atoms, 600 k-points, spin-polarised): 33 s on 16 vCPUs (AMD EPYC).", "Together these used 55 vCPU-minutes."]}}